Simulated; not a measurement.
{"formula": "Bi8Se9", "space_group": "R-3m", "property": "barrier to an atom's migration", "of": {"atom": "Se", "mechanism": "interstitial", "path": "the easiest"}, "method": {"name": "r²SCAN+rVV10 in a supercell, on paths from nudged elastic bands in the learned potential PET-OMat", "program": "The DFT code, with UPET 0.3.1 and ASE 3.30 for the paths"}, "notes": ["The barrier is the least energy, above the lowest form of one isolated interstitial, at which the hops that were found join into an endless path. The energy to make the interstitial, its binding to other defects, and zero-point motion are left out.", "The potential's own figures and the hops' lengths come from structures that the learned potential PET-OMat relaxed and DFT didn't. The potential was trained on PBE.", "The limiting hop is that of DFT's path, and needn't be the one that sets the potential's own barrier.", "Within one search, any second potential only recalculates the energies, with no atom moved, and its figures aren't given here.", "An element's sites are numbered in the order in which the structure lists them.", "The search follows a limited number of forms and hops, and can miss a lower path.", "Fixed settings of the search for hops, unless a run says otherwise: BFGS relaxes the defect's forms to 0.015 eV/Å or for 150 steps, whichever comes first. Each hop is first relaxed halfway along, in up to 5 of the roomiest ways past the atoms in between. Only hops that may bear on a barrier, and a few more, get a band, by one of those ways. Another way gets one only if its middle lies below that band's top, so a lower way can be missed. A band starts with 5 to 9 images between its ends, and has springs of 1 eV/Å² and the improved tangent. FIRE moves it to 0.3 eV/Å or for 25 steps, and then, with its top image climbing and looser limits for the others, to 0.04 eV/Å or for 80 steps. A band that passes a resting place is split there. A top image that hasn't settled is then moved on its own, by BFGS. A hop is given up if its ends relax to other places, if over 0.12 eV/Å is left on its top image, or if an atom jumps over 2.2 Å between images. In a larger cell BFGS relaxes each form and saddle to 0.01 eV/Å or for 110 steps, with a saddle kept from moving along its band. Any band still running 120 minutes into the search is stopped, and so is any relaxation at 180 minutes.", "Fixed settings of DFT's correction of a hop: it takes up to 10 quasi-Newton steps, which start from the potential's force constants and move no atom over 0.2 Å. They end once the next is predicted to change the energy by under 0.02 eV, or 0.06 after the last that is allowed, and that change is added. A saddle whose first forces reach 0.15 eV/Å (rms) is also tested by a step off it, if any step is left.", "The values leave out spin–orbit coupling."], "caution": "Some of these results are doubtful; see the notes after them.", "values": {"barrier_eV": 0.47, "path_crosses_the_crystal": "in the ab plane", "hops_calculated_in_DFT": [{"between": "form B and form B", "length_Å": 1.0, "direction": "along a", "saddle_above_the_lowest_form_eV": 0.21}, {"between": "form B and form A", "length_Å": 2.64, "saddle_above_the_lowest_form_eV": 0.43}, {"between": "form B and form A", "length_Å": 1.91, "saddle_above_the_lowest_form_eV": 0.47}], "energy_above_the_lowest_form_eV": {"form B": 0.0, "form A": 0.34, "the form that turned up along a path": 0.41}, "neighbours_of_the_moving_atom": {"at_the_limiting_saddle": "3 Bi at 2.68 to 2.86 Å, 1 more Bi at 3.14 Å and 3 Se at 3.49 to 3.61 Å", "nearest_other_atom_there": "Bi at 4.08 Å", "nearest_Bi_there_had_they_not_moved": "2.11 to 2.37 Å"}, "by_the_learned_potential_alone": {"barrier_without_size_correction_eV": 0.28, "energies_along_the_limiting_hop_without_size_correction_eV": [0.08, 0.1, 0.13, 0.15, 0.12, 0.18, 0.07, 0.05, 0.0], "limiting_hop_bows_by_Å": 0.6}}, "structure": {"cell": {"a": 4.19, "c": 99.802}, "sites": [["Bi", "6c", 0, 0, 0.1154], ["Bi", "6c", 0, 0, 0.1755], ["Bi", "6c", 0, 0, 0.3525], ["Bi", "6c", 0, 0, 0.4106], ["Se", "3a", 0, 0, 0], ["Se", "6c", 0, 0, 0.0621], ["Se", "6c", 0, 0, 0.2367], ["Se", "6c", 0, 0, 0.2989], ["Se", "6c", 0, 0, 0.4643]], "relaxed_in": "r²SCAN+rVV10", "starting_structure": "a calculated one from the Materials Project"}, "ground_state": {"method": "r²SCAN+rVV10", "program": "dft", "energy_above_hull_meV_per_atom": 4, "magnetic_order": "none"}, "notes_on_the_results": {"notes": ["The supercell has 68 atoms and repeats every 8.4 Å, with the crystal's lattice held. The interstitial is neutral, since the crystal comes out as a metal. If the real one has a gap, its interstitial may be charged, and have another barrier. PET-MAD was tried first, but didn't reach the saddle of a hop that might decide the barrier.", "As the potential relaxes it in this supercell, without DFT, the interstitial can rest in several forms. The lowest turned up only along one of the paths, and is at (0.06, 0.03, 0.16), with 4 Bi at 2.74 to 3.08 Å and 3 Se at 4.00 to 4.06 Å (1 atom of Bi has moved 2.1 Å). Form A, which is 0.01 eV higher, is at (0.07, 0.14, 0.17), with 3 Bi at 2.76 to 2.87 Å, 3 more Bi at 3.47 to 3.94 Å and 6 Se at 4.07 to 4.73 Å (1 atom of Bi has moved 2.0 Å). Form B, which is 0.08 eV higher, is at (0.16, 0.08, 0.15), with 4 Bi at 2.73 to 3.01 Å and 3 Se at 3.32 to 3.66 Å. Form C, which is 0.28 eV higher, is a pair of Se atoms 2.44 Å apart, in place of one on a site of Se2. Form D, which is 0.28 eV higher, is a pair of Se atoms 2.43 Å apart, in place of one on a site of Se4.", "The potential's figures are counted from its own lowest form, which it puts 0.08 eV below the one that is lowest in r²SCAN+rVV10.", "The path passes a resting place that DFT didn't calculate, and that the potential, on a structure that it alone relaxed, puts within 0.12 eV of the lowest form. If DFT had it lower than that form, the barrier would be higher by the difference.", "The barrier isn't corrected for the strain between the defect and its periodic copies, which is often worth 0.1 eV. The potential's correction, from a cell of 272 atoms (16.8 Å), wasn't applied, since the potential misses r²SCAN+rVV10's energy for a form or saddle here by over 0.2 eV.", "In the potential, and before any correction for the cell's size, the limiting hop has a resting place on the way, 0.06 eV below the saddle.", "On the potential's interstitial and saddle, r²SCAN+rVV10 found forces of 0.09 eV/Å (rms). Relaxing them in r²SCAN+rVV10 moved atoms by up to 0.20 Å. That took 1 step for the interstitial and 2 steps for the saddle.", "Of 12 candidate hops, the potential has a finished band for 6. With no correction for the cell's size, it has the limiting hop's top at 0.18 eV. The lowest hops that this calculation left to the potential are one from form D to form D, in which the interstitial only turns in place, 2 atoms moving by 1.29 and 1.15 Å, with its top at 0.44 eV; one from form D to form D, in which 3 atoms move together, by 1.76, 1.29 and 1.20 Å, at 0.66 eV. Those with no finished band include one from form A to form A, of 0.91 Å along a, whose roughly relaxed middle lies at 0.09 eV.", "No barrier is given for all three directions, since the search in the learned potential found no path in all three directions among the hops of up to 5.9 Å that it screened. It dropped 3 of those, for lying over about 5 eV halfway or for sliding to another resting place. Longer hops, and paths by way of any but the lowest few resting places, weren't tried.", "The remaining notes are on the crystal's structure and ground state.", "The ground state's bands, in r²SCAN+rVV10, touch or overlap only slightly, and that functional can close a real gap.", "Spin–orbit coupling takes the ground state's density of states at the Fermi level from 0.04 to 0.09 per eV per atom."]}, "run_times": {"this_property": ["The learned potential PET-MAD, relaxations and nudged elastic bands for an interstitial's hops, then single points of the smaller cell in PET-OMat (69 atoms, at least 14 paths, minima and saddles relaxed again with 273 atoms): 32 min on 16 vCPUs (AMD EPYC).", "The learned potential PET-OMat, relaxations and nudged elastic bands for an interstitial's hops, then single points of the smaller cell in PET-MAD (69 atoms, at least 6 paths, minima and saddles relaxed again with 273 atoms): 13 min on 16 vCPUs (AMD EPYC).", "The learned potential PET-OMat, finite-difference Hessian to precondition DFT's steps, 6 runs (69 atoms): 25 to 33 s each on 4 vCPUs (Intel Xeon), summing to 2.8 min.", "r²SCAN+rVV10 single point, 14 runs (69 atoms, 25 k-points): 89 s to 5.7 min each on 16 vCPUs, summing to 36 min.", "Together these used 22 vCPU-hours."]}}